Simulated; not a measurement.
{"property": "XPS core-level shifts at a defect", "host": "wurtzite GaN", "formula": "GaN", "space_group": "P6_3mc", "defect": "Zn on a site of Ga", "symbol": "Zn_Ga(-1)", "charge": -1, "series": ["Core-level shifts of the host's atoms around a guest on a site of Ga in wurtzite GaN"], "method": "Every value is calculated by DFT, and not measured, in the plane-wave PAW program VASP 6.6.1. The cell has 156 sites, on a lattice from r²SCAN in our DFT code, with one mean-value k-point, a cutoff of 410 eV, a finer grid for the density than usual and the PAW files Ga_d_GW, N and Zn. The start is the lowest state of this charge in an earlier search of many sites, shapes and spins, in r²SCAN and HSE06. Its relaxation is in the meta-GGA r²SCAN, as a closed shell. That state's bonds, charges and core levels are used to choose at most three atoms, within 5.5 Å of the defect. On that structure, r²SCAN, the screened hybrid HSE06 and the GGA PBEsol give each one's binding energy as the difference of two total energies (ΔSCF), without and with a whole core hole. Its electron leaves the cell, the valence electrons relax, and the atoms and the other core electrons are held. The hole has no spin, and there is no spin–orbit coupling. Such an energy holds a constant of the PAW file, so only its shift is given, from a reference in the same supercell. Our own code aligns each cell with the perfect one by its far atoms' core levels, and takes out the potential of a charged defect's images, as Kumagai and Oba's point charges (Phys. Rev. B 89, 195205) in the crystal's calculated static permittivity. Bader charges are from critic2, with the smooth valence density summed in the whole density's basins, so they can differ from all-electron ones. The warm-ups start from neutral atoms' density, which in a charged cell draws a harmless warning from VASP's mixer (BRMIX).", "definitions": "A positive shift is to a higher binding energy. It's that between two peaks of one sample, with one Fermi level, in the limit of few defects. A defect that moves the Fermi level also moves all the peaks together, which isn't counted. A charged defect's own potential is counted, with no screening by free carriers or by a nearby defect of the other sign. The initial-state part is from the Kohn–Sham core level in the ground state, and the screening part is the rest, which is negative where the electrons screen the hole better than at the reference. The final state is the one that an SCF with a closed shell reached, and there are no satellites, widths or intensities. Few atoms lie beside a dilute defect, so a shift doesn't show that its peak could be seen. A small v is a vacancy.", "lab_check": "This method missed its lab check, whose mark was a mean miss of 25%. On 36 shifts of a host's atom with one or two known bonds changed, r²SCAN's mean miss was 0.63 eV, or 56% of the measured shifts' mean size (59% in HSE06 and 52% in PBEsol). Of the 34 that were measured at 0.3 eV or more, it gave 33 the right sign and 1 almost no shift, but it gave the smaller shift of Si–H in silicon the wrong sign. All are lines of O, C, Si, Ge or As, so no metal's line was checked, and none was measured at a lone defect in a bulk crystal. They are of the same bond at a surface, at an interface or in a film, where its strain, screening and charge differ. Our shift was too large in 13 of the 14 where our defect was charged (mostly O–H), and too small in 15 of the 22 where it was neutral. On 6 shifts between two forms of a guest, mostly in heavily doped or implanted samples, r²SCAN's mean miss was 2.55 eV (89%), with every sign right. Most of that miss is from two shifts in SiO₂ between forms of opposite charge, which it made about 2.5 times too large.", "known_error": "In our tests in r²SCAN, a cell about twice as large moved 35 shifts at 16 charged defects by a mean 0.02 eV (1.5% of their mean size) and at most 0.08, and 12 shifts at 6 neutral ones by a mean 0.04 eV (6%) and at most 0.15, at a deep defect in silicon. A cutoff of 600 eV with harder PAW files for the light elements moved 20 shifts by a mean 0.01 eV (0.7%). Like atoms' core levels in the perfect cells differ by up to 0.04 eV, and mostly by under 0.01, so a shift of under 0.1 eV means little. Searching 61 defects again, with three times the random moves, found a lower state at 7 of their 183 stable charges (4%).", "notes": ["Zn's own line isn't given, as this defect is the reference for Zn's other forms in this crystal."], "lines": [{"line": "N 1s", "atom": "N3", "which": "the N whose bonds the defect changes most, or one of several such, which is on or near a site of its own, 2.0 Å from the nearest part of the defect", "neighbours_in_r²SCAN": "3 Ga at 1.91 to 1.92 Å and 1 Zn at 2.02 Å", "Bader_charge_in_r²SCAN_e": -1.6, "against": "the line of N in the perfect crystal", "shift_eV": {"r²SCAN": -0.87, "HSE06": -0.9, "PBEsol": -0.83}, "agreement_between_methods": "The three methods agree on the sign. They span 0.07 eV, or 8% of their mean size.", "parts_in_r²SCAN_eV": {"initial_state": -0.87, "screening": 0.0}, "alignment_and_images_included_in_r²SCAN_eV": -0.36, "reference_sites_in_r²SCAN": [{"neighbours": "4 Ga at 1.95 Å", "Bader_charge_e": -1.61}]}, {"line": "Ga 2p", "atom": "Ga16", "which": "of the Ga at and around the defect, the one with the largest initial-state shift, which is on or near a site of its own, 3.2 Å from the nearest part of the defect", "neighbours_in_r²SCAN": "4 N at 1.91 to 1.96 Å", "Bader_charge_in_r²SCAN_e": 1.61, "against": "the line of Ga in the perfect crystal", "shift_eV": {"r²SCAN": -0.49, "HSE06": -0.5, "PBEsol": -0.48}, "agreement_between_methods": "The three methods agree on the sign. They span 0.02 eV, or 4% of their mean size.", "parts_in_r²SCAN_eV": {"initial_state": -0.49, "screening": 0.0}, "alignment_and_images_included_in_r²SCAN_eV": -0.35, "reference_sites_in_r²SCAN": [{"neighbours": "4 N at 1.95 Å", "Bader_charge_e": 1.61}]}], "structure_in_r²SCAN": {"shape": "One Zn lies on a 4-fold site of Ga, with 4 N at 2.02 Å.", "largest_force_eV_per_Å": 0.02, "triplet_above_the_closed_shell_at_this_structure_and_k_point_eV": 3.05, "nearest_and_most_shifted_atoms": {"columns": "atom, x, y and z (Å from the defect's middle), Bader charge (e), and initial-state shift (eV; Ga 2p and N 1s) from its own site in the perfect crystal, or for one of the defect's own atoms from its reference", "rows": ["Zn1 0.000 0.000 0.000 +1.10 –", "N2 -1.649 -0.951 -0.668 -1.60 -0.87", "N3 0.002 1.906 -0.667 -1.60 -0.87", "N4 1.652 -0.951 -0.667 -1.61 -0.87", "N5 0.001 0.000 2.022 -1.61 -0.85", "Ga6 -1.579 -0.911 2.584 +1.61 -0.48", "Ga7 0.000 1.825 2.584 +1.61 -0.48", "Ga8 1.581 -0.912 2.585 +1.61 -0.48", "Ga9 -1.592 -0.918 -2.581 +1.61 -0.48", "Ga10 1.595 -0.917 -2.581 +1.61 -0.48", "Ga11 0.001 1.840 -2.581 +1.61 -0.48", "Ga12 -1.595 -2.742 -0.013 +1.61 -0.49", "Ga13 -1.577 2.753 -0.011 +1.61 -0.49", "Ga14 -3.173 -0.010 -0.013 +1.61 -0.49", "Ga15 1.597 -2.743 -0.012 +1.61 -0.49", "Ga16 1.581 2.753 -0.012 +1.61 -0.49"]}, "primitive_cell_Å": ["3.1839 0.0000 0.0000", "-1.5920 2.7574 0.0000", "0.0000 0.0000 5.1846"], "supercell_matrix": [[3, -1, 1], [-2, -3, 2], [1, -2, -2]], "nearest_image_Å": 12.6}, "run_times": ["r²SCAN relaxation in VASP, with core levels and a triplet's single point (156 atoms): 846 s on 16 vCPUs (AMD EPYC).", "r²SCAN relaxation of the perfect cell in VASP, with core levels (156 atoms): 701 s on 16 vCPUs (AMD EPYC).", "r²SCAN single point in VASP, and its Bader charges in critic2, 2 runs (156 atoms): 572 to 605 s each on 16 vCPUs (AMD EPYC, Intel Xeon).", "r²SCAN single points without a core hole and with each, in VASP, from a semilocal warm-up, 3 runs (156 atoms): 970 to 1,346 s each on 16 vCPUs (AMD EPYC).", "HSE06 single point without a core hole, in VASP, from a semilocal warm-up, 2 runs (156 atoms): 2,467 to 3,015 s each on 16 vCPUs (AMD EPYC).", "HSE06 single point with a core hole, in VASP, from a semilocal warm-up, 4 runs (156 atoms): 1,786 to 2,593 s each on 16 vCPUs (AMD EPYC, Intel Xeon).", "PBEsol single points without a core hole and with each, in VASP, from a semilocal warm-up, 3 runs (156 atoms): 486 to 1,409 s each on 16 vCPUs (AMD EPYC, Intel Xeon).", "PBEsol single point without a core hole, in VASP, from a semilocal warm-up (156 atoms): 181 s on 16 vCPUs (Intel Xeon)."]}